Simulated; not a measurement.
{"formula": "FePdAu2", "space_group": "P4/mmm", "property": "Bader charges", "method": {"name": "r²SCAN, with Bader's analysis of the density", "program": "our DFT code", "known_error": "In our tests on over 100 crystals, our DFT code's and VASP's mean charges of an element differed by 0.01 e in the median, and by about 0.3 e at most, in perchlorates, where our DFT code's match a calculation with all the electrons."}, "notes": ["A Bader charge is not an oxidation state: in a salt it's usually smaller, and in an alloy it also counts how the atoms share the space.", "Our own script averages the atoms' charges, and gives any maximum of the density on a bond between two like atoms of a non-metal or metalloid to those atoms.", "Electrons between the atoms, as in an electride, count as an atom's unless the density has a maximum there.", "The values leave out spin–orbit coupling.", "The remaining notes are on the crystal's structure and ground state.", "r²SCAN puts the magnetic metals Cr, Fe and Co too low in energy beside many of their compounds, so one that has been made can seem unstable, most of all where that element is among its competing phases.", "r²SCAN can give a metal moments that are too large, or that the real one lacks, and can choose the wrong order."], "structure": {"cell": {"a": 2.856, "c": 7.658}, "sites": [["Fe", "1a", 0, 0, 0], ["Pd", "1b", 0, 0, 0.5], ["Au", "2h", 0.5, 0.5, 0.2389]], "relaxed_in": "r²SCAN", "starting_structure": "a calculated one from the Alexandria database"}, "values": {"mean_charges_e": {"Fe": 0.78, "Pd": 0.02, "Au": -0.4}, "mean_basin_volumes_Å3": {"Fe": 10.9, "Pd": 15.3, "Au": 18.1}}, "ground_state": {"method": "r²SCAN", "program": "our DFT code", "energy_above_hull_meV_per_atom": 57, "magnetic_order": "ferromagnetic"}, "run_times": {"this_property": ["Our DFT code, r²SCAN single point with Bader charges (4 atoms, 3,468 k-points, spin-polarised): 2.0 min on 4 vCPUs (Intel Xeon)."]}}